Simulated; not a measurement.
{"formula": "YNiBi", "space_group": "F-43m", "property": "surface energy and band edges", "of": {"face": "(1 1 0)", "termination": "YNiBi, with YNiBi at 2.28 Å beneath it as cut"}, "method": {"name": "r²SCAN on a slab, with HSE06 for the band edges that are marked so", "program": "dft", "known_error": "In our tests on ten faces, ionisation energies were on average 0.4 eV off in HSE06 and 0.8 in r²SCAN, and up to 1.1 and 1.7 too low (MgO), and seven faces' affinities 0.3 and 0.4 eV off on average, and up to 0.9 and 1.2; the surface energy is untested."}, "notes": ["The slab has no spin, so any moment that Ni would take up at the face is left out.", "The cut breaks 13.6 Y–Bi (3.22 Å), 6.8 Ni–Bi (2.79 Å) and 6.8 Y–Ni (2.79 Å) bonds per nm², for the two new faces together.", "The slab is bare and stoichiometric. A learned potential (PET-OMat) chose its cut and starting positions, from which r²SCAN relaxed it, with its middle held. A reconstruction may have been missed.", "The remaining notes are on the crystal's structure and ground state.", "Without spin–orbit coupling, the gap in r²SCAN of a compound of Pb, Bi or Po can be far wider than the real one, as it is in PbTe and Bi₂Te₃."], "caution": "Some of these results are doubtful; see the notes after them.", "structure": {"cell": {"a": 6.449}, "sites": [["Y", "4a", 0, 0, 0], ["Ni", "4c", 0.25, 0.25, 0.25], ["Bi", "4b", 0.5, 0.5, 0.5]], "relaxed_in": "r²SCAN", "starting_structure": "a calculated one from the Materials Project", "slab": {"atoms": 30, "thickness_A": 22.8, "surface_cell": {"a": 4.56, "b": 6.45, "gamma": 90.0}}}, "values": {"surface_energy_J_per_m2": 1.21, "ionisation_energy_eV": 3.6, "electron_affinity_eV": 3.3, "ionisation_energy_hse06_eV": 3.56, "electron_affinity_hse06_eV": 3.26, "gap_at_face_eV": 0.31, "tensile_surface_stress_averaged_over_directions_N_per_m": 1.1, "outer_atoms_move_out_from_slab_middle_A": {"Y": -0.08, "Ni": -0.22, "Bi": 0.17}}, "ground_state": {"method": "r²SCAN", "program": "dft", "energy_above_hull_meV_per_atom": 0, "magnetic_order": "none"}, "notes_on_the_results": {"notes": ["HSE06 was run on a mesh that is coarse for a slab with no gap, so its band edges are less sure.", "The values leave out spin–orbit coupling, which takes the crystal's gap from 0.31 to 0.22 eV, and can move both band edges."]}, "run_times": {"this_property": ["The learned potential PET-OMat, first guess at the structure, which DFT may not use (3 atoms): 8 s on 4 vCPUs (AMD EPYC).", "The learned potential PET-OMat, screening and relaxations of candidate slabs, 3 runs (at most 128 atoms): from 25 s (1 face) to 1.7 min (8 faces) on 16 vCPUs (AMD EPYC), summing to 2.6 min.", "r²SCAN relaxation in a fixed cell, 11 runs (cell with vacuum): from 9 s (15 atoms, 25 k-points, 4 steps) to 74 s (30 atoms, 48 k-points, 4 steps) on 16 vCPUs (AMD EPYC), summing to 6.1 min.", "r²SCAN relaxation in a fixed cell (12 atoms, 25 k-points, cell with vacuum, 4 steps): 20 s on 4 vCPUs (AMD EPYC).", "r²SCAN single point, 9 runs (cell with vacuum): from 22 s (18 atoms, 144 k-points) to 84 s (30 atoms, 108 k-points) on 16 vCPUs (AMD EPYC), summing to 7.1 min.", "r²SCAN single point, 13 runs: from 10 s (3 atoms, 490 k-points) to 2.1 min (3 atoms, 3,132 k-points) on 4 vCPUs (AMD EPYC), summing to 9.8 min.", "r²SCAN single point with band energies, 3 runs (cell with vacuum): from 67 s (21 atoms, 144 k-points, bands at 28 k-points) to 2.1 min (30 atoms, 108 k-points, bands at 22 k-points) on 16 vCPUs (AMD EPYC), summing to 4.8 min.", "r²SCAN single point with band energies, 2 runs (3 atoms, bands at 1 k-point): 4 s (6×6×6 k-mesh) and 4 s (7×7×7 k-mesh) on 4 vCPUs (AMD EPYC).", "HSE06 single point (3 atoms, 6×6×6 k-mesh): 9 s on 16 vCPUs (AMD EPYC).", "HSE06 single point, 4 runs (cell with vacuum): from 2.0 min (12 atoms, 25 k-points) to 65 min (30 atoms, 16 k-points) on 16 vCPUs (AMD EPYC), summing to 89 min.", "Together these used 30 vCPU-hours.", "These runs were for 4 cuts of its faces together."]}}